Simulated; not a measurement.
{"material": "amorphous SiO₂/largely crystalline HfO₂ with an oxide layer of 50% Ce and 50% Ge", "family": "dipole layers between amorphous silica and largely crystalline hafnia", "design": {"dopant": "Ge", "codopant": "Ce", "share": 50}, "added_cations_1e14_per_cm2": {"Ce": 3.63, "Ge": 3.63}, "method": "Learned potentials made this structure. NEP89 quenched the two films, and PET-MAD relaxed them, and then, with every mass set to 25 u, melted the middle of the stack at 5000 K, held it at 3200 K for 4.5 ps, cooled it to 1400 K in 9 ps and then to 100 K, and relaxed it. r²SCAN at 500 eV (PAW, Γ point, dipole correction) then relaxed it for up to 12 steps, towards 0.12 eV/Å. Atoms tagged 0 stayed where the potentials put them, and those tagged 2 moved as one body. The undoped stacks' and crystalline oxides' values were calculated beforehand in the DFT code, with the same PAW files. A threshold shift is the vacuum step of a blank, which is the same stack with a layer of HfO₂, less this stack's.", "check_against_measurements": "This method missed its check: for six elements, differences between mean shifts were 0.32 V off, where 0.25 was allowed and predicting no change gives 0.44. That supports a large change's direction, and not its size. The other quantities are unchecked. No measured shift was compared for Ce. No measured shift was compared for Ge.", "limits": "There is no silicon channel, gate metal or fixed charge, and the layer was put at the interface by hand. The potentials have no explicit long-range electrostatics. PET-MAD's energies favour large dipoles more than r²SCAN's do, so it probably exaggerates differences between layers. The slab's free faces can set its gap. The melt's height is fixed by an assumed volume for each oxide, which the added thickness mostly repeats.", "note": "This is one small glass. Its step scatters from glass to glass by 0.6 to 1.2 V, depending on the layer, so only the mean of many is a prediction. A state's shares are as the DFT code divides it among the atoms, and another division would give other shares.", "zero_of_the_shifts": "The blank only adds HfO₂ to HfO₂, which should shift nothing, yet its vacuum step lies 0.26 ± 0.05 V from that of the stack with no layer, for an unknown cause. So the zero of these shifts is unsure by about that much, and those from the blank were mostly more negative than the measured ones.", "threshold_shift_of_all_cells_V": {"mean": -0.392, "standard_error": 0.061, "cells": 122, "mean_from_the_stack_with_no_layer": -0.126}, "r2SCAN": {"vacuum_step_hafnia_less_silica_eV": -0.634, "slab_gap_eV": 1.742, "highest_filled_state_shares": {"O": 0.95, "Si": 0.0, "Hf": 0.05, "Ge": 0.0, "Ce": 0.0}, "lowest_empty_state_shares": {"O": 0.04, "Si": 0.0, "Hf": 0.0, "Ge": 0.0, "Ce": 0.96}, "threshold_shift_V": -1.068, "largest_force_left_eV_per_angstrom": 0.098, "dopants": {"Ce": {"effective_coordination_number": 4.45, "oxygen_bond_angstrom": 2.176, "share_of_its_oxygens_on_Si": 0.18, "share_of_its_oxygens_on_Hf": 0.65}, "Ge": {"effective_coordination_number": 3.95, "oxygen_bond_angstrom": 1.755, "share_of_its_oxygens_on_Si": 0.36, "share_of_its_oxygens_on_Hf": 0.43}}, "Si_O_Si_bridges": 44, "oxygens_on_one_Si": 8, "O_O_bonds": 0}, "structure_from_the_learned_potentials": {"cell_angstrom": [10.5, 10.5, 29.0], "elements": "O O O O O Si Si Si Si O Si Si O O O O O O O O Si Si O O Si Si O O O O Si O O Si Si O O Si O O Si Si Si Si O Si O O O O O O Si Si O O O Si O O O O O Si O O O O O Si O O Hf O Hf Hf Hf Hf O O O O O O O O O O O Hf O O O O O O O O O O O O O O Hf Hf Hf O O O O O Hf Hf Hf O O O O O Hf Hf Hf Hf Hf Hf O Hf O Hf Hf O O O O O Hf Hf O O Hf O O O O O Ge O Ge O O Ce O O Ge O O Ce O O O O Ce O Ce O O Ge", "tags": "011010011110010011100101011000111100001111111011100001110000000000111001221111211121211221222121121212211212212121211212122122221122111121222112111111111111111111111111", "positions_angstrom": [[1.5, 6.109, 8.51], [10.446, 1.212, 14.036], [9.81, 6.112, 9.842], [9.453, 1.032, 5.183], [0.353, 8.478, 9.639], [4.208, 8.184, 6.188], [9.647, 2.476, 5.978], [8.539, 6.542, 10.784], [9.699, 9.312, 10.456], [4.217, 9.56, 10.7], [6.974, 4.334, 9.452], [3.072, 6.487, 8.376], [7.533, 4.379, 7.879], [0.531, 10.43, 16.317], [8.498, 3.562, 5.564], [2.8, 2.696, 7.502], [2.116, 1.354, 9.738], [0.667, 2.107, 11.717], [3.906, 9.709, 13.962], [9.347, 2.106, 7.541], [7.524, 4.675, 6.292], [0.873, 1.341, 15.432], [7.769, 8.031, 7.621], [3.506, 2.634, 11.447], [6.704, 9.218, 7.651], [0.207, 7.022, 8.864], [6.034, 4.806, 15.149], [3.265, 4.152, 5.417], [8.193, 6.123, 5.908], [9.105, 8.671, 5.381], [2.211, 1.646, 11.321], [6.181, 2.636, 12.08], [9.203, 0.171, 9.649], [7.295, 1.91, 11.16], [9.963, 10.041, 5.694], [0.976, 9.902, 5.175], [5.645, 8.907, 6.466], [2.952, 1.328, 8.366], [6.449, 0.694, 10.487], [2.336, 0.345, 12.267], [3.978, 7.961, 11.102], [2.527, 9.46, 13.102], [10.128, 1.032, 12.442], [4.904, 3.504, 11.537], [7.281, 5.807, 10.05], [2.338, 2.895, 5.945], [8.609, 1.613, 12.114], [3.598, 6.927, 9.888], [5.184, 7.422, 12.023], [3.351, 7.867, 7.541], [0.69, 3.065, 5.813], [9.98, 10.101, 7.316], [4.397, 5.188, 6.056], [5.252, 10.354, 9.756], [5.945, 9.095, 9.042], [2.699, 8.174, 12.125], [5.934, 4.643, 5.852], [2.359, 10.478, 5.79], [3.961, 5.355, 7.624], [3.424, 9.337, 5.368], [2.252, 0.192, 7.422], [2.692, 1.472, 5.195], [4.458, 0.77, 8.63], [8.807, 7.499, 6.514], [10.143, 7.243, 7.378], [4.354, 6.725, 5.441], [8.536, 8.2, 10.764], [7.791, 3.032, 10.066], [5.415, 4.044, 10.05], [9.003, 0.622, 8.098], [7.481, 0.161, 7.668], [10.196, 10.016, 11.851], [3.946, 5.022, 23.397], [5.096, 3.271, 23.821], [8.175, 8.544, 19.597], [5.45, 3.237, 18.674], [0.451, 6.965, 18.404], [0.316, 10.317, 18.579], [10.346, 3.281, 23.825], [6.626, 8.782, 14.76], [6.844, 4.698, 18.005], [1.492, 3.324, 20.082], [2.654, 3.279, 23.772], [1.434, 5.062, 18.048], [5.416, 5.023, 22.008], [9.551, 1.455, 18.179], [9.31, 3.291, 19.891], [5.415, 8.524, 22.005], [10.342, 10.28, 23.82], [5.458, 10.474, 18.286], [7.9, 10.278, 23.771], [7.942, 8.528, 21.814], [5.417, 1.526, 22.002], [7.381, 6.762, 16.349], [2.651, 10.276, 23.768], [4.985, 2.049, 14.463], [9.184, 8.794, 15.207], [2.695, 1.531, 21.813], [1.549, 1.502, 18.276], [2.693, 8.53, 21.808], [9.331, 10.23, 20.0], [5.093, 10.275, 23.818], [5.091, 6.773, 23.82], [4.214, 4.789, 18.069], [8.007, 4.799, 16.153], [1.281, 10.281, 22.295], [2.917, 1.561, 19.734], [7.944, 5.027, 21.816], [10.342, 6.777, 23.821], [4.085, 10.369, 19.882], [7.899, 6.781, 23.771], [9.35, 4.685, 17.745], [6.534, 3.275, 22.296], [8.176, 1.487, 19.694], [1.284, 3.281, 22.297], [1.561, 10.324, 20.218], [9.625, 5.439, 15.108], [7.946, 1.53, 21.814], [6.803, 10.19, 20.055], [7.903, 3.278, 23.772], [2.868, 4.999, 19.666], [3.944, 8.524, 23.394], [9.194, 8.528, 23.399], [8.176, 4.992, 19.613], [6.53, 6.775, 22.296], [9.197, 5.027, 23.4], [2.65, 6.78, 23.764], [3.949, 1.524, 23.396], [1.677, 8.63, 18.345], [0.227, 3.147, 18.383], [6.532, 10.276, 22.295], [0.165, 8.53, 22.009], [4.99, 10.472, 16.337], [6.796, 3.321, 20.209], [0.976, 4.43, 13.585], [3.284, 4.236, 15.244], [9.198, 1.53, 23.4], [3.098, 8.559, 19.745], [0.167, 1.534, 22.009], [2.695, 5.025, 21.811], [1.279, 6.779, 22.292], [9.353, 6.68, 19.656], [6.779, 1.632, 18.244], [0.165, 5.029, 22.007], [8.666, 5.914, 12.252], [7.143, 9.047, 17.702], [0.384, 8.786, 15.533], [0.882, 7.279, 16.263], [7.706, 8.489, 16.089], [4.4, 7.016, 15.859], [8.214, 3.383, 14.746], [5.363, 6.678, 17.931], [4.664, 4.514, 12.802], [6.856, 6.821, 19.929], [4.779, 3.792, 14.475], [4.256, 1.7, 18.168], [4.046, 3.315, 20.135], [1.381, 5.017, 15.525], [4.544, 8.594, 18.255], [1.53, 6.743, 20.13], [2.447, 1.221, 15.114], [0.543, 2.77, 16.153], [5.43, 7.146, 14.181], [4.008, 6.698, 19.789], [9.432, 4.154, 13.312], [1.293, 9.07, 14.073], [9.664, 8.591, 18.078], [4.111, 0.634, 15.052]]}, "structure_after_r2SCAN": {"cell_angstrom": [10.5, 10.5, 29.0], "elements": "O O O O O Si Si Si Si O Si Si O O O O O O O O Si Si O O Si Si O O O O Si O O Si Si O O Si O O Si Si Si Si O Si O O O O O O Si Si O O O Si O O O O O Si O O O O O Si O O Hf O Hf Hf Hf Hf O O O O O O O O O O O Hf O O O O O O O O O O O O O O Hf Hf Hf O O O O O Hf Hf Hf O O O O O Hf Hf Hf Hf Hf Hf O Hf O Hf Hf O O O O O Hf Hf O O Hf O O O O O Ge O Ge O O Ce O O Ge O O Ce O O O O Ce O Ce O O Ge", "tags": "011010011110010011100101011000111100001111111011100001110000000000111001221111211121211221222121121212211212212121211212122122221122111121222112111111111111111111111111", "positions_angstrom": [[1.5, 6.109, 8.51], [10.347, 1.364, 13.927], [9.756, 6.111, 9.818], [9.453, 1.032, 5.183], [0.334, 8.467, 9.658], [4.208, 8.184, 6.188], [9.647, 2.476, 5.978], [8.461, 6.562, 10.727], [9.663, 9.313, 10.447], [4.146, 9.586, 10.636], [6.921, 4.36, 9.416], [3.072, 6.487, 8.376], [7.533, 4.379, 7.879], [0.482, 10.647, 16.157], [8.498, 3.562, 5.564], [2.8, 2.696, 7.502], [2.042, 1.386, 9.672], [0.547, 2.157, 11.6], [3.876, 9.95, 13.807], [9.347, 2.106, 7.541], [7.524, 4.675, 6.292], [0.799, 1.561, 15.285], [7.769, 8.031, 7.621], [3.39, 2.712, 11.365], [6.704, 9.218, 7.651], [0.195, 7.014, 8.869], [5.988, 5.072, 14.921], [3.265, 4.152, 5.417], [8.193, 6.123, 5.908], [9.105, 8.671, 5.381], [2.101, 1.718, 11.239], [6.051, 2.668, 11.996], [9.198, 0.18, 9.641], [7.203, 1.948, 11.134], [9.963, 10.041, 5.694], [0.976, 9.902, 5.175], [5.645, 8.907, 6.466], [2.952, 1.328, 8.366], [6.426, 0.689, 10.471], [2.219, 0.384, 12.12], [3.97, 7.994, 11.058], [2.51, 9.564, 13.011], [10.034, 1.079, 12.357], [4.804, 3.555, 11.418], [7.202, 5.85, 9.971], [2.338, 2.895, 5.945], [8.508, 1.645, 12.077], [3.566, 6.928, 9.886], [5.244, 7.508, 11.888], [3.351, 7.867, 7.541], [0.69, 3.065, 5.813], [9.98, 10.101, 7.316], [4.397, 5.188, 6.056], [5.238, 10.349, 9.743], [5.943, 9.091, 9.04], [2.745, 8.2, 12.15], [5.934, 4.643, 5.852], [2.359, 10.478, 5.79], [3.961, 5.355, 7.624], [3.424, 9.337, 5.368], [2.252, 0.192, 7.422], [2.692, 1.472, 5.195], [4.458, 0.77, 8.63], [8.807, 7.499, 6.514], [10.143, 7.243, 7.378], [4.354, 6.725, 5.441], [8.482, 8.216, 10.716], [7.735, 3.081, 10.072], [5.349, 4.05, 9.93], [9.003, 0.622, 8.098], [7.481, 0.161, 7.668], [10.114, 10.04, 11.845], [3.786, 5.281, 23.153], [4.936, 3.53, 23.578], [8.034, 8.8, 19.382], [5.306, 3.497, 18.435], [0.262, 7.153, 18.203], [0.172, 10.555, 18.367], [10.185, 3.54, 23.582], [6.545, 9.083, 14.563], [6.747, 4.938, 17.764], [1.342, 3.585, 19.842], [2.493, 3.538, 23.529], [1.342, 5.291, 17.789], [5.256, 5.281, 21.764], [9.413, 1.708, 17.953], [9.155, 3.553, 19.64], [5.255, 8.783, 21.762], [10.182, 10.539, 23.577], [5.312, 10.727, 18.103], [7.74, 10.537, 23.528], [7.782, 8.787, 21.57], [5.256, 1.784, 21.759], [7.29, 7.032, 16.069], [2.491, 10.534, 23.525], [4.919, 2.306, 14.368], [9.099, 9.096, 15.007], [2.535, 1.79, 21.57], [1.403, 1.753, 18.044], [2.533, 8.788, 21.565], [9.181, 10.479, 19.766], [4.933, 10.533, 23.575], [4.93, 7.031, 23.577], [4.105, 5.059, 17.85], [7.924, 5.06, 15.968], [1.121, 10.54, 22.052], [2.774, 1.819, 19.499], [7.784, 5.286, 21.572], [10.181, 7.036, 23.578], [3.933, 10.633, 19.677], [7.739, 7.04, 23.528], [9.286, 5.083, 17.578], [6.374, 3.534, 22.052], [8.029, 1.743, 19.456], [1.124, 3.54, 22.054], [1.419, 10.578, 19.976], [9.561, 5.58, 14.895], [7.785, 1.789, 21.571], [6.656, 10.45, 19.827], [7.743, 3.537, 23.529], [2.741, 5.256, 19.427], [3.783, 8.782, 23.15], [9.034, 8.786, 23.156], [8.029, 5.262, 19.408], [6.37, 7.033, 22.053], [9.037, 5.286, 23.156], [2.489, 7.038, 23.521], [3.789, 1.783, 23.153], [1.502, 8.845, 18.122], [0.09, 3.4, 18.171], [6.372, 10.535, 22.052], [0.005, 8.788, 21.766], [4.879, 10.693, 16.16], [6.644, 3.591, 19.968], [0.915, 4.536, 13.427], [3.246, 4.544, 15.063], [9.037, 1.789, 23.157], [2.935, 8.816, 19.507], [0.007, 1.792, 21.766], [2.534, 5.283, 21.568], [1.119, 7.037, 22.049], [9.196, 6.961, 19.506], [6.64, 1.887, 18.019], [0.005, 5.287, 21.764], [8.535, 5.922, 12.184], [7.006, 9.285, 17.496], [0.285, 9.003, 15.39], [0.706, 7.463, 16.082], [7.623, 8.777, 15.892], [4.33, 7.288, 15.694], [8.108, 3.529, 14.686], [5.243, 6.954, 17.726], [4.596, 4.646, 12.603], [6.692, 7.072, 19.673], [4.714, 4.04, 14.303], [4.116, 1.954, 17.938], [3.904, 3.569, 19.898], [1.3, 5.249, 15.331], [4.39, 8.861, 18.055], [1.373, 6.962, 19.891], [2.36, 1.481, 14.9], [0.426, 3.006, 15.947], [5.447, 7.368, 14.05], [3.855, 6.957, 19.554], [9.37, 4.161, 13.209], [1.272, 9.2, 13.975], [9.508, 8.817, 17.839], [4.024, 0.882, 14.885]]}, "run_times": ["melt and quench of 2 cells with the learned potential PET-MAD, 64 runs (168 atoms): 2,917 to 5,629 s each on 4 vCPUs (AMD EPYC, Intel Xeon).", "r²SCAN relaxation, 128 runs (168 atoms): 474 to 12,619 s each on 16 vCPUs (AMD EPYC, Intel Xeon).", "HSE06 single point, 4 runs (168 atoms): 518 to 1,249 s each on 16 vCPUs (AMD EPYC, Intel Xeon)."]}